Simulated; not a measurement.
{"formula": "YSc5P6", "space_group": "C2/m", "property": "orbital make-up of the electronic states", "method": {"name": "r²SCAN, with Löwdin's projections of the states", "program": "our DFT code", "known_error": "In our tests on 61 crystals, our DFT code and VASP agreed within 0.05 eV on a centre and 1 point on a share nine times in ten, but another choice of orbitals often changes a share by 10 to 60% of itself, and typically moves a centre by 0.1 eV, or by 0.3 for an early metal's d and 0.7 for a metal's p."}, "notes": ["Our DFT code projects the states on free atoms' orbitals, made orthogonal by Löwdin's method, and our own script averages over energy, so counts and shares are approximate.", "A shell's centre is the mean energy of the middle 80% of its filled states, over all its element's atoms, and its marks are the means around their 10% and 90% points. Its count includes its share of the bonds, so a formally empty shell has one too.", "Energies are from the Fermi level, and states are counted down to −17 eV. A shell may have gaps between its marks, so its centre is a mean and needn't be a level. Weight in a distant band can pull a mark far out, and the centre too.", "Densities of states are of both spins, and are converged to about 5%, except beside narrow peaks and in dips. Those at the Fermi level are averaged over about 0.1 eV, so beside a steep edge they take in its tail.", "The rest of the states lies in shells that aren't named, such as most elements' outer s, or in no orbital, as between the atoms. Most metals' empty p shells aren't projected on, so their neighbours' counts and shares take in part of that weight.", "The d shells of Y and Sc are wide enough to take in part of the neighbours' states, so their weight in the filled states and at the Fermi level can be too high."], "structure": {"cell": {"a": 6.592, "b": 11.42, "c": 6.594, "beta": 109.52}, "sites": [["Y", "2a", 0, 0, 0], ["Sc", "2d", 0, 0.5, 0.5], ["Sc", "4g", 0, 0.3329, 0], ["Sc", "4h", 0, 0.1649, 0.5], ["P", "4i", 0.2571, 0, 0.7453], ["P", "8j", 0.2437, 0.329, 0.7444]], "relaxed_in": "r²SCAN", "starting_structure": "a calculated one from the Alexandria database"}, "values": {"filled_shells": {"Y 4d": {"electrons_per_atom": 2.1, "centre_eV": null, "lower_mark_eV": null, "upper_mark_eV": -1.3}, "Sc 3d": {"electrons_per_atom": 1.8, "centre_eV": null, "lower_mark_eV": null, "upper_mark_eV": -1.2}, "P 3p": {"electrons_per_atom": 4.1, "centre_eV": -2.49, "lower_mark_eV": -4.0, "upper_mark_eV": -1.2}}, "states_at_the_fermi_level_per_eV_per_atom": 0.1, "mean_states_per_eV_per_atom_in_ranges_from_the_fermi_level": {"−1.5 to 0 eV": 0.32, "−0.3 to 0 eV": 0.095, "0 to 0.3 eV": 0.1, "0 to 1.5 eV": 0.22}, "shares_at_the_fermi_level_percent": {"Sc 3d": 46, "P 3p": 40, "Y 4d": 10, "the rest": 4}, "states_at_the_fermi_level_per_eV_per_atom_of_its_element": {"Y 4d": 0.11, "Sc 3d": 0.11, "P 3p": 0.081}}, "ground_state": {"method": "r²SCAN", "program": "our DFT code", "energy_above_hull_meV_per_atom": 17, "magnetic_order": "none"}, "notes_on_the_results": {"notes": ["Part of Y 4d lies far down, among the s bands, which pull its lower mark down to −9.9 eV, and can pull its centre too, which comes out at −3.33 eV, so neither is given as a value.", "Part of Sc 3d lies far down, among the s bands, which pull its lower mark down to −7.4 eV, and can pull its centre too, which comes out at −2.52 eV, so neither is given as a value.", "Within 1.5 eV of the Fermi level the density of states, per eV and atom and averaged over about 0.1 eV, is highest (0.81) at the lower end of that range. Within 1.5 eV of the Fermi level it is lowest (0.095) at −0.20 eV."]}, "run_times": {"this_property": ["Our DFT code, r²SCAN single point with density of states (12 atoms, 294 k-points, 1,584-point k-mesh for the density of states): 35 s on 16 vCPUs (AMD EPYC)."]}}